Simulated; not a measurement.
{"formula": "Sr3VSi2O8", "space_group": "P-3m1", "property": "electronic permittivity and Born charges", "method": {"name": "HSE06 perturbation theory, with the ions held, on the structure from r²SCAN+U (U = 1 eV on V), in its magnetic order and averaged over that order's domains", "program": "dft", "known_error": "In our tests of HSE06 on 15 magnetic insulators, beside four in which it gave no value or didn't finish, the electronic permittivity was typically 6% from the measured one, and no crystal's mean error was much over 10%, except in two compounds of Eu, whose values were 20 and 51% too high."}, "notes": ["The indices and the reflectance, at normal incidence, hold well below the gap and above the vibrations, and the polarisability is by Clausius and Mossotti's relation. A single permittivity is a mean over directions, and the single index and the reflectance follow from the mean electronic permittivity. The principal indices are listed lowest first, and the birefringence is their spread.", "Tensors have x along a and y in the plane of a and b, and a Born tensor is that of the atom at its site's listed position, with a row for each direction of the field. An element's sites are numbered in the structure's order.", "The remaining notes are on the crystal's structure and ground state.", "In our tests on oxides, the gap in r²SCAN with a U missed measured ones by 0.5 eV on average, and was about as often too wide as too narrow.", "r²SCAN+U can choose the wrong magnetic order, or give one to a crystal that really has none."], "caution": "Some of these results are doubtful; see the notes after them.", "structure": {"cell": {"a": 5.474, "c": 6.98}, "sites": [["Sr", "1a", 0, 0, 0], ["Sr", "2d", "1/3", "2/3", 0.3424], ["V", "1b", 0, 0, 0.5], ["Si", "2d", "1/3", "2/3", 0.7832], ["O", "2d", "1/3", "2/3", 0.0112], ["O", "6i", 0.1741, 0.8259, 0.6914]], "relaxed_in": "r²SCAN+U (U = 1 eV on V)", "starting_structure": "a calculated one from the Alexandria database"}, "values": {"electronic_permittivity": 3.18, "refractive_index": 1.78, "principal_refractive_indices": [1.773, 1.773, 1.802], "birefringence": 0.029, "reflectance_below_the_gap": 0.079, "electronic_polarisability_Å3_per_formula_unit": 18.2, "electronic_permittivity_tensor": [[3.14, 0, 0], [0, 3.14, 0], [0, 0, 3.25]], "born_charges_e": [{"site": "Sr1", "mean": 2.61, "tensor": [[2.48, 0, 0], [0, 2.48, 0], [0, 0, 2.86]]}, {"site": "Sr2", "mean": 2.58, "tensor": [[2.52, 0, 0], [0, 2.52, 0], [0, 0, 2.7]]}, {"site": "V", "mean": 1.9, "tensor": [[1.85, 0, 0], [0, 1.85, 0], [0, 0, 1.99]]}, {"site": "Si", "mean": 3.17, "tensor": [[3.12, 0, 0], [0, 3.12, 0], [0, 0, 3.28]]}, {"site": "O1", "mean": -2.0, "tensor": [[-1.54, 0, 0], [0, -1.54, 0], [0, 0, -2.92]]}, {"site": "O2", "mean": -2.0, "tensor": [[-2.32, 0.4, -0.44], [0.4, -1.86, 0.25], [-0.34, 0.2, -1.83]]}]}, "ground_state": {"method": "r²SCAN+U", "program": "dft", "energy_above_hull_meV_per_atom": 4, "magnetic_order": "antiferromagnetic"}, "notes_on_the_results": {"notes": ["The structure's stability wasn't tested in HSE06. In r²SCAN+U a vibration at Γ is imaginary, at 52i cm⁻¹."]}, "run_times": {"this_property": ["HSE06 single point (28 atoms, 8 k-points, spin-polarised): 31 s on 16 vCPUs (Intel Xeon).", "HSE06 DFPT permittivity and Born charges with their ground state (28 atoms, 8 k-points, spin-polarised): 7.1 min on 32 vCPUs (Intel Xeon).", "Together these used 3.9 vCPU-hours."]}}